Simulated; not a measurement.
{"formula": "CaReO4Cl·2H2O", "space_group": "Cmcm", "property": "lattice thermal conductivity", "of": {"temperature_K": 300}, "method": {"name": "the phonons' Boltzmann equation by relaxation times, with three-phonon and isotope scattering, and wave-like tunnelling between branches, on forces from r²SCAN", "program": "The DFT code and phono3py 4.13, with our own scripts for the force constants", "known_error": "In our tests near 300 K, some in PBEsol, crystals that were too anharmonic for this method or had imaginary modes came out at 0.3 to 4 times the measured value."}, "notes": ["Hydrogen's zero-point motion is large, and its effect on the force constants is left out. An element's sites are numbered in the order in which the structure lists them.", "The values leave out spin–orbit coupling.", "The remaining notes are on the crystal's structure and ground state.", "The gap in r²SCAN is typically 20 to 30% too narrow, by our tests."], "caution": "Some of these results are doubtful; see the notes after them.", "values": {"conductivity_W_per_m_K": null}, "structure": {"cell": {"a": 7.033, "b": 14.19, "c": 6.653}, "sites": [["Ca", "4c", 0, 0.091, 0.25], ["Re", "4c", 0, 0.742, 0.25], ["O", "8e", 0.2024, 0, 0], ["O", "8f", 0, 0.1853, 0.5424], ["O", "8g", 0.1989, 0.6711, 0.25], ["H", "16h", 0.2101, 0.4556, 0.0658], ["Cl", "4c", 0, 0.3848, 0.25]], "relaxed_in": "r²SCAN", "starting_structure": "a measured one from the Crystallography Open Database"}, "ground_state": {"method": "r²SCAN", "program": "dft", "energy_above_hull_meV_per_atom": 0, "magnetic_order": "none"}, "notes_on_the_results": {"notes": ["The conductivity isn't settled, since the fitted force constants give imaginary phonons, among them one of 8i cm⁻¹ at Γ, with 100% of its kinetic energy on O (50% on O2 and 49% on O3), which may be the fit's error or a real instability.", "With the imaginary modes simply left out, phono3py gives 0.94 W/(m K) at 300 K, as a mean over directions, with principal values from 0.68 to 1.2. That is by relaxation times and tunnelling, and without four-phonon scattering. It may be far off, and counts as no value. In our test in DFT, five real crystals with modes of up to 110i cm⁻¹ came out at 0.3 to 1.9 times their measured conductivities.", "Its harmonic spectrum, by frozen waves, leaves it unsettled whether any mode is imaginary. The lowest came out at 12i cm⁻¹ at Γ."]}, "run_times": {"this_property": ["Drawing of randomly displaced supercells: 3 s on 4 vCPUs (AMD EPYC).", "r²SCAN single point, 56 runs: from 5 s (78 atoms, 4 k-points) to 29 s (130 atoms, 2×2×2 k-mesh) on 16 vCPUs (AMD EPYC), summing to 11 min.", "r²SCAN single point, 2 runs (78 atoms, 2 k-points): 14 s each on 4 vCPUs (AMD EPYC).", "r²SCAN DFPT permittivity and Born charges with their ground state (26 atoms, 36 k-points, further k-points of its own for the field's response): 13 s on 16 vCPUs (AMD EPYC).", "phono3py, harmonic phonons, after a fit of force constants to given forces (26 atoms, 210 q-points): 79 s on 16 vCPUs (AMD EPYC).", "phono3py, phonon Boltzmann transport by relaxation times with three-phonon scattering, after a fit of force constants to given forces (26 atoms, 210 q-points): 2.7 min on 16 vCPUs (AMD EPYC).", "Together these used 4.1 vCPU-hours."]}}